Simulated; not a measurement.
{"formula": "Sc2ZnGa8", "space_group": "P4/mmm", "property": "optical response and colour of a metal", "method": {"name": "r²SCAN", "program": "dft", "known_error": "In our tests on 21 metals, its reflectance near 633 nm missed the measured one by 4 percentage points in the median, but by 19 to 28 in copper, TiN and AuAl₂, and in an earlier test by 38 in VN."}, "notes": ["The spectrum is that of independent particles, without local fields or spin–orbit coupling. The free electrons' damping isn't calculated, but taken as 0.1 eV. The transitions between bands are smeared by 0.1 eV, and their lifetimes, which would smooth peaks and dips, are left out.", "A reflectance is a flat surface's at normal incidence, and the colour is that of its mirror reflection in daylight. They and ε are means over polarisations. The film is free-standing and has that mean ε, and the sunlight is AM1.5G. The sphere is far smaller than the wavelength, and a value for a range is a mean over photon energy.", "The lowest plasmon is taken as the first energy at which ε₁ rises through zero with an ε₂ under 2, or under 5 if that zero is sharp. The strongest peak of energy loss can lie far higher. Over 8 eV ε₁ often grazes zero, so the plasmon can be many eV wide, and another zero could have counted. Its energy hasn't been tested against measurement."], "values": {"unscreened_plasma_energy_of_free_electrons_eV": 5.8, "least_unscreened_plasma_energy_over_polarisations_eV": 5.66, "polarisation_of_plasmon_and_onset": "none, as they are those of the mean ε", "lowest_plasmon_eV": 14.27, "interband_onset_eV": null, "reflectance_percent": {"450 nm": 70, "550 nm": 70, "633 nm": 70, "650 nm": 70}, "permittivity_at_633_nm": {"ε1": -14, "ε2": 33}, "interband_ε2": {"0.5 eV": 133, "0.75 eV": 66, "1 eV": 53, "1.25 eV": 49, "1.5 eV": 39, "2 eV": 32, "3 eV": 17, "5 eV": 7.4}, "plasmonic_quality_−ε1/ε2_at_633_nm": 0.42, "colour_CIELAB": {"L*": 87, "a*": 0, "b*": 0, "C*": 0}, "sunlight_absorbed_by_an_opaque_piece_percent": 27, "daylight_through_a_10_nm_film_percent": 13, "width_of_hyperbolic_range_eV": 0.0, "absorption_of_a_small_sphere_in_water_um2_per_um3": {"400 to 700 nm": 9.3, "700 to 1350 nm": 3.0}, "mean_interband_ε2_from_800_to_2500_nm": 61}, "structure": {"cell": {"a": 4.145, "c": 11.094}, "sites": [["Sc", "2g", 0, 0, 0.3203], ["Zn", "1a", 0, 0, 0], ["Ga", "2e", 0, 0.5, 0.5], ["Ga", "2h", 0.5, 0.5, 0.314], ["Ga", "4i", 0, 0.5, 0.1358]], "relaxed_in": "r²SCAN", "starting_structure": "a calculated one from the Alexandria database"}, "ground_state": {"method": "r²SCAN", "program": "dft", "energy_above_hull_meV_per_atom": 65, "magnetic_order": "none"}, "notes_on_the_results": {"notes": ["The free electrons' plasma energy is 5.80 eV (5.9 across c and 5.7 along c). With the transitions between bands, the lowest plasmon lies at 14.27 eV, where the mean ε₁ rises through zero and ε₂, with the free electrons' part, is 0.17.", "The mean ε₂ of the transitions between bands is already over 1 at 0.3 eV, the lowest energy that is looked at, so no onset is given. A clear window, in which it stays under 1 just above the plasmon, is looked for only where the plasmon lies under 5 eV.", "At 633 nm, depending on the polarisation, it reflects 67% across c and 75% along c, a contrast of 8 points.", "The absorption of a small sphere of it in water has no strong, clear peak between 0.5 and 5 eV, but rises to 53 μm² per μm³ by 5 eV. The sphere's plasmon needs ε₁ near −3.5 and a small ε₂."]}, "run_times": {"this_property": ["r²SCAN single point with independent-particle optics (11 atoms, 324 k-points, 162-point k-mesh for the optics, 138 bands, k·p interpolation between the k-points): 1.7 min on 4 vCPUs (AMD EPYC)."]}}